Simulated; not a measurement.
{"formula": "RbVCl3", "space_group": "P6_3/mmc", "property": "effective masses", "method": {"name": "r²SCAN+U+rVV10 without spin–orbit coupling or phonons, as the bare bands' conductivity masses, averaged over each edge's carriers at 300 K", "program": "The DFT code and BoltzTraP2 26.3.1"}, "notes": ["A carrier's mass is the harmonic mean over directions.", "The distance to the next band is the least at one k-point, among the states within 0.1 eV of the edge.", "The masses are averaged over magnetic domains.", "The moments are held in their order, which a real crystal may have lost at 300 K. Another order, even of nearly the same energy, can halve or double a heavy mass.", "These masses can depend strongly on the U, and with the same U two codes differed by a quarter in one of our tests. Real carriers in such a crystal may hop as small polarons, which are left out.", "The remaining notes are on the crystal's structure and ground state.", "In our tests on five chlorides and bromides, the gap in r²SCAN with a U was up to 1.5 eV too narrow.", "r²SCAN+U+rVV10 can choose the wrong magnetic order, or give one to a crystal that really has none."], "caution": "Some of these results are doubtful; see the notes after them.", "values": {"electron_mass_mₑ": 6.0, "electron_masses_by_direction_mₑ": {"in the ab plane": 5.2, "along c": 8.6}, "electron_density_of_states_mass_mₑ": 11, "effective_density_of_conduction_states_at_300_K_per_cm3": 9.7e+20, "distance_to_the_next_conduction_band_of_its_spin_eV": 0.0, "hole_mass_mₑ": 10, "hole_masses_by_direction_mₑ": {"in the ab plane": 11, "along c": 8.4}, "hole_density_of_states_mass_mₑ": 13, "effective_density_of_valence_states_at_300_K_per_cm3": 1.1e+21, "distance_to_the_next_valence_band_of_its_spin_eV": 0.0}, "structure": {"cell": {"a": 6.988, "c": 5.953}, "sites": [["Rb", "2c", "1/3", "2/3", 0.25], ["V", "2a", 0, 0, 0], ["Cl", "6h", 0.8361, 0.6722, 0.25]], "relaxed_in": "r²SCAN+U+rVV10 (U = 1 eV on V)", "starting_structure": "a measured one from the Crystallography Open Database"}, "ground_state": {"method": "r²SCAN+U+rVV10", "program": "dft", "energy_above_hull_meV_per_atom": 0, "magnetic_order": "antiferromagnetic"}, "notes_on_the_results": {"notes": ["HSE06 puts a band edge in another valley, so the masses may differ from these.", "The magnetic cell is twice as large as the crystal's primitive cell. That folds the bands, so the next band can be the same one, brought from another wavevector."], "on_the_method": {"known_error": "We have no test on magnets or on bands as narrow as its electrons' and holes', whose masses depend strongly on the functional and the U, and whose real carriers often hop as small polarons."}}, "run_times": {"this_property": ["r²SCAN+U+rVV10 single point with band energies, 6 runs (20 atoms, 80 k-points, spin-polarised): from 11 s (bands at 1 k-point) to 78 s (bands at 320 k-points) on 16 vCPUs (AMD EPYC), summing to 4.2 min.", "BoltzTraP2, band interpolation and Boltzmann transport (20 atoms, 20 bands, 338 irreducible k-points): 7 s on 4 vCPUs (Intel Xeon).", "Together these used 67 vCPU-minutes."]}}